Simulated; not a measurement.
{"formula": "Rb2TlNbS4", "space_group": "I-4", "property": "refractive index and optical absorption", "method": {"name": "r²SCAN+rVV10 by independent particles, moved to HSE06's gap, without excitons, local fields, phonons or spin–orbit coupling", "program": "dft", "known_error": "In our tests on 54 crystals with direct gaps over 1.2 eV, it missed the refractive index measured below the gap by 3% on average, while Abbe numbers were about a quarter too high, and absorption near the edge was often only half the measured."}, "notes": ["If p, d or f levels of Tl form a band edge, spin–orbit coupling mixes them, which can brighten a weak or forbidden transition, though not one that parity forbids, and can shrink the spread between polarisations.", "The onsets share the error of HSE06's gap. In our tests on 150 semiconductors to which it gave 1 to 4 eV, HSE06 missed the measured gap by 0.3 eV on average, and was up to about 1 eV too narrow in ionic ones.", "Coordinates of k are in the reciprocal axes of the conventional cell.", "The remaining notes are on the crystal's structure and ground state.", "The gap in r²SCAN+rVV10 is typically 20 to 30% too narrow, by our tests."], "caution": "Some of these results are doubtful; see the notes after them.", "values": {"refractive_index_at_long_wavelengths": 2.21, "electronic_permittivity": 4.9, "refractive_index_at_589_nm": 2.43, "refractive_index_at_589_nm_by_polarisation": {"across c": 2.49, "along c": 2.31}, "birefringence_at_long_wavelengths": 0.151, "birefringence_at_589_nm": 0.174, "abbe_number": null, "onset_of_direct_absorption_at_1_per_μm_eV": 2.55, "onset_above_band_gap_eV": 0.29, "onset_of_direct_absorption_at_10_per_μm_eV": 2.92, "direct_absorption_at_589_nm_per_μm": 0, "efficiency_of_an_ideal_solar_cell_0.5_μm_thick_by_direct_absorption_percent": 9.7}, "structure": {"cell": {"a": 8.019, "c": 8.273}, "sites": [["Rb", "2a", 0, 0, 0], ["Rb", "2c", 0, 0.5, 0.25], ["Tl", "2b", 0, 0, 0.5], ["Nb", "2d", 0, 0.5, 0.75], ["S", "8g", 0.158, 0.3237, 0.5965]], "relaxed_in": "r²SCAN+rVV10", "starting_structure": "a calculated one from the Alexandria database"}, "ground_state": {"method": "r²SCAN+rVV10", "program": "dft", "energy_above_hull_meV_per_atom": 88, "magnetic_order": "none"}, "notes_on_the_results": {"notes": ["Every transition is moved up by 0.52 eV, which makes the least direct gap 2.51 eV, as in HSE06. The band gap in HSE06 is 2.26 eV, and without phonons nothing is absorbed between the two.", "The transition across r²SCAN+rVV10's least direct gap, at a point near k = (0, 0, 0.37), is weak: its Kane energy 2|p|²/m is 0.24 eV, as a mean over polarisations (0.00 across c and 0.71 along c). The first transition at that point whose mean Kane energy is 1 eV or more lies 1.30 eV higher.", "Some polarisation reaches 1 per μm at 2.51 eV, and at 2.79 eV all of them do, a spread of 0.28 eV. By axis, it is first reached at 2.79 eV across c and 2.51 eV along c.", "Up to 10 eV, the mean ε₂, smoothed by 0.1 eV, has 6 peaks, of which the lowest in energy and the most prominent are 4.4 at 3.3 eV, 4.8 at 4.0 eV, 5.9 at 5.3 eV and 6.6 at 5.9 eV.", "The mean index rises by 0.2958 from 656 to 486 nm, for an Abbe number of 4.8, which doesn't count, since the crystal absorbs at or near those wavelengths.", "Sunlight (AM1.5G) offers 9.5 mA/cm² above the band gap of 2.26 eV, of which a film 500 nm thick on a mirror, with no reflection at its front, absorbs 5.4 by direct transitions. With only the radiative loss of a perfect absorber with that gap, a film's efficiency would be 9.7%.", "Spin–orbit coupling, which is left out, narrows the least direct gap by 0.07 eV, and may move the onsets by as much."]}, "run_times": {"this_property": ["HSE06 single point with band energies (8 atoms, 32 k-points, bands at 1 k-point): 12 s on 16 vCPUs (Intel Xeon).", "r²SCAN+rVV10 single point with independent-particle optics (8 atoms, 4×4×4 k-mesh, 86 bands, k·p interpolation between the k-points): 15 s on 4 vCPUs (AMD EPYC).", "r²SCAN+rVV10 single point with independent-particle optics (8 atoms, 4×4×4 k-mesh, 1 k-point for the optics, 22 empty bands): 11 s on 4 vCPUs (AMD EPYC).", "Together these used 4.9 vCPU-minutes."]}}